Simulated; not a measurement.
{"formula": "C24H24MnN6O4", "space_group": "P-1", "property": "magnetocrystalline anisotropy and orbital moments", "method": {"name": "r²SCAN with spin–orbit coupling, in the projected form, by second variation", "program": "dft", "known_error": "On insulators with first-row d³ or high-spin d⁵ ions in our tests, it missed the measured anisotropy by up to 0.35 meV per magnetic atom. On eight of those in the DFT code, second variation missed by up to 0.13 meV, which was half of that crystal's measured value, and gave the wrong sign for one with a tiny anisotropy. r²SCAN has no unique form for spins that can tilt. On 60 random magnets with small cells, in the DFT code but with older PAW data and coarser k-meshes, the spin–orbit part in its multicollinear form, which we trust less, differed from the projected form's by a median of 21%, and had the other sign for 6. In the projected form, second variation came within 10% of self-consistent runs for 56 of the 58 of those that had both."}, "notes": ["These values belong to the calculated collinear order, which may well not be the real one, and another order would have others.", "The anisotropy is for 0 K, and includes the dipolar energy.", "The remaining notes are on the crystal's structure and ground state.", "Without a U, the gap in r²SCAN+rVV10 of a compound with moments on an open d shell can be several times too narrow.", "r²SCAN+rVV10 can choose the wrong magnetic order, or give one to a crystal that really has none."], "caution": "The crystal's structure or ground state is in some doubt; see the notes after the results.", "structure": {"cell": {"a": 5.023, "b": 9.299, "c": 11.549, "alpha": 93.69, "beta": 93.23, "gamma": 104.06}, "sites": [["N", "2i", 0.1133, 0.0847, 0.8282], ["N", "2i", 0.1126, 0.197, 0.6688], ["N", "2i", 0.3138, 0.1232, 0.6601], ["H", "2i", -0.0664, 0.2035, 0.5036], ["H", "2i", 0.0197, 0.4335, 0.3357], ["H", "2i", 0.1142, 0.6637, 0.3909], ["H", "2i", 0.1715, 0.7814, 0.2047], ["H", "2i", 0.1441, 0.5927, 0.0986], ["H", "2i", 0.2137, 0.3432, 0.1341], ["H", "2i", 0.1954, 0.4985, 0.7612], ["H", "2i", 0.2812, 0.6864, 0.7333], ["H", "2i", 0.2986, 0.1986, 0.2912], ["H", "2i", 0.1864, 0.1242, 0.4221], ["H", "2i", 0.443, 0.989, 0.7835], ["H", "2i", 0.4709, 0.8506, 0.6077], ["Mn", "1a", 0, 0, 0], ["C", "2i", -0.0048, 0.1729, 0.7689], ["C", "2i", 0.0383, 0.2824, 0.5754], ["C", "2i", 0.1953, 0.5746, 0.6929], ["C", "2i", 0.2822, 0.3938, 0.5367], ["C", "2i", 0.3033, 0.5526, 0.0574], ["C", "2i", 0.3061, 0.057, 0.7583], ["C", "2i", 0.3394, 0.4128, 0.0761], ["C", "2i", 0.3548, 0.5377, 0.5934], ["C", "2i", 0.3538, 0.1993, 0.3843], ["C", "2i", 0.4203, 0.7906, 0.9582], ["C", "2i", 0.4261, 0.3542, 0.4439], ["C", "2i", 0.4633, 0.6411, 0.9814], ["O", "2i", 0.1943, 0.8166, 0.9824], ["O", "2i", 0.3884, 0.1204, 0.0868]], "relaxed_in": "r²SCAN+rVV10", "starting_structure": "a measured one from the Crystallography Open Database"}, "values": {"anisotropy_constant_MJ_per_m3": 0.007, "anisotropy_energy_meV_per_magnetic_atom": 0.023, "easy_axis": "[−0.25 −0.28 1]", "hard_axis": "[1 0.14 0.08]", "direction_is_clear_of_the_known_error": false}, "ground_state": {"method": "r²SCAN+rVV10", "program": "dft", "energy_above_hull_meV_per_atom": 184, "magnetic_order": "antiferromagnetic"}, "notes_on_the_results": {"notes": ["In the calculated order, spins are opposed in all of the Mn–Mn pairs at 5.02 Å. The real crystal's pattern can be another.", "Spin–orbit coupling is added to the collinear state by second variation. In r²SCAN the spin moments within atomic spheres are Mn ±4.21 μB. Without spin–orbit coupling, and on a rough k-mesh, the gap is about 1.9 eV.", "The easiest direction comes out as [−0.25 −0.28 1]. Spins along [−0.06 1 0.21] cost 0.0228 meV per magnetic atom more, and along [1 0.14 0.08], the hardest, 0.0636. The barrier between the first two is K = 0.0070 MJ/m³. K is less than semilocal functionals usually miss by in an insulator, so which direction is easier isn't settled.", "In meV per magnetic atom, the energy along [−0.06 1 0.21] less that along [−0.25 −0.28 1] is made of +0.0217 from spin–orbit coupling in second variation and +0.0011 from the dipolar fields between the atoms (without a sample's shape). Half the change in each element's spin–orbit energy is N +0.0004, H +0.0000, Mn +0.0152, C +0.0012, O +0.0048. That splits what two elements cause together equally between them, and would add up to the first part if second order were exact.", "Orbital moments projected on orthogonalised (Löwdin) atomic orbitals are all under 0.002 μB.", "The dipolar part is summed over the spin density of the run without spin–orbit coupling. It leaves out each atom's field on itself, taking an atom to be all the points that lie nearest to it. With touching spheres as the atoms, it would be +0.0029 meV per magnetic atom, in place of +0.0011.", "In its projected form, r²SCAN sees the spin density only along the direction that is being tested, so a tilt of the spins away from that direction has no exchange field.", "The finest k-mesh has 96 points, with a smearing of 0.05 eV. The directions are compared by their free energies at that smearing. The PAW data and the cutoff, of 594 eV, are the defaults of the DFT code.", "The remaining notes are on the crystal's structure and ground state.", "Its volume ends 6% smaller than in the measured structure from which it began."]}, "run_times": {"this_property": ["r²SCAN single point (118 atoms, 12 k-points, spin-polarised): 50 s on 16 vCPUs (Intel Xeon).", "NumPy and SciPy, dipolar sum over the spin density: 98 s on 16 vCPUs (Intel Xeon).", "r²SCAN single point with force-theorem magnetic anisotropy, continued from the converged state, 2 runs (118 atoms, 12 k-points, spin-polarised): 92 s and 7.1 min (96-point k-mesh for the non-self-consistent bands) on 16 vCPUs (Intel Xeon).", "Together these used 3.0 vCPU-hours."]}}